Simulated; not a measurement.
{"formula": "C12H23NO4", "space_group": "Cc", "property": "electric field gradients and quadrupole couplings", "method": {"name": "r²SCAN+rVV10", "program": "dft", "known_error": "In our tests on 74 crystals, 83 quadrupole couplings of various elements lay typically 10% from the measured ones, and within 25% four times in five, though small ones can be far off."}, "notes": ["The gradients are for atoms at rest. Vzz is the tensor's principal value of largest size. A coupling is the size of eQVzz/h, for the isotope's tabulated quadrupole moment Q (Stone, IAEA, INDC(NDS)-0833, 2021). A site's number counts its element's sites in the structure's order.", "Our tests had no ²H, and no ¹⁴N in a molecule. Where water or a CH₃, NH₃ or NH₄ group turns, a measured coupling is an average, and can be far smaller.", "The remaining notes are on the crystal's structure and ground state.", "In a crystal of molecules, the gap in r²SCAN+rVV10 was typically 35 to 45% narrower than by G₀W₀ in our tests."], "caution": "Some of these results are doubtful; see the notes after them.", "values": {"sites": {"C1": {"Vzz_1e21_V_per_m2": -0.47, "asymmetry": 0.73}, "C2": {"Vzz_1e21_V_per_m2": 4.11, "asymmetry": 0.44}, "C3": {"Vzz_1e21_V_per_m2": 3.47, "asymmetry": 0.11}, "C4": {"Vzz_1e21_V_per_m2": 0.76, "asymmetry": 0.59}, "C5": {"Vzz_1e21_V_per_m2": 0.4, "asymmetry": 0.63}, "C6": {"Vzz_1e21_V_per_m2": -0.67, "asymmetry": 0.68}, "C7": {"Vzz_1e21_V_per_m2": 0.55, "asymmetry": 0.79}, "C8": {"Vzz_1e21_V_per_m2": 0.51, "asymmetry": 0.44}, "C9": {"Vzz_1e21_V_per_m2": 0.61, "asymmetry": 0.95}, "C10": {"Vzz_1e21_V_per_m2": 3.93, "asymmetry": 0.82}, "C11": {"Vzz_1e21_V_per_m2": 3.78, "asymmetry": 0.19}, "C12": {"Vzz_1e21_V_per_m2": -0.68, "asymmetry": 0.74}, "H1": {"Vzz_1e21_V_per_m2": 2.67, "asymmetry": 0.06, "isotope": "2H", "quadrupole_coupling_size_MHz": 0.185, "highest_NQR_line_MHz": 0.142}, "H2": {"Vzz_1e21_V_per_m2": 2.8, "asymmetry": 0.02, "isotope": "2H", "quadrupole_coupling_size_MHz": 0.193, "highest_NQR_line_MHz": 0.146}, "H3": {"Vzz_1e21_V_per_m2": 2.71, "asymmetry": 0.04, "isotope": "2H", "quadrupole_coupling_size_MHz": 0.187, "highest_NQR_line_MHz": 0.142}, "H4": {"Vzz_1e21_V_per_m2": 2.72, "asymmetry": 0.04, "isotope": "2H", "quadrupole_coupling_size_MHz": 0.188, "highest_NQR_line_MHz": 0.143}, "H5": {"Vzz_1e21_V_per_m2": 2.64, "asymmetry": 0.03, "isotope": "2H", "quadrupole_coupling_size_MHz": 0.182, "highest_NQR_line_MHz": 0.138}, "H6": {"Vzz_1e21_V_per_m2": 2.68, "asymmetry": 0.07, "isotope": "2H", "quadrupole_coupling_size_MHz": 0.185, "highest_NQR_line_MHz": 0.143}, "H7": {"Vzz_1e21_V_per_m2": 2.71, "asymmetry": 0.03, "isotope": "2H", "quadrupole_coupling_size_MHz": 0.187, "highest_NQR_line_MHz": 0.142}, "H8": {"Vzz_1e21_V_per_m2": 2.73, "asymmetry": 0.03, "isotope": "2H", "quadrupole_coupling_size_MHz": 0.188, "highest_NQR_line_MHz": 0.143}, "H9": {"Vzz_1e21_V_per_m2": 2.78, "asymmetry": 0.02, "isotope": "2H", "quadrupole_coupling_size_MHz": 0.192, "highest_NQR_line_MHz": 0.146}, "H10": {"Vzz_1e21_V_per_m2": 2.74, "asymmetry": 0.04, "isotope": "2H", "quadrupole_coupling_size_MHz": 0.189, "highest_NQR_line_MHz": 0.144}, "H11": {"Vzz_1e21_V_per_m2": 2.74, "asymmetry": 0.03, "isotope": "2H", "quadrupole_coupling_size_MHz": 0.189, "highest_NQR_line_MHz": 0.143}, "H12": {"Vzz_1e21_V_per_m2": 2.72, "asymmetry": 0.03, "isotope": "2H", "quadrupole_coupling_size_MHz": 0.188, "highest_NQR_line_MHz": 0.142}, "H13": {"Vzz_1e21_V_per_m2": 2.69, "asymmetry": 0.03, "isotope": "2H", "quadrupole_coupling_size_MHz": 0.186, "highest_NQR_line_MHz": 0.141}, "H14": {"Vzz_1e21_V_per_m2": 2.74, "asymmetry": 0.02, "isotope": "2H", "quadrupole_coupling_size_MHz": 0.189, "highest_NQR_line_MHz": 0.143}, "H15": {"Vzz_1e21_V_per_m2": 2.73, "asymmetry": 0.08, "isotope": "2H", "quadrupole_coupling_size_MHz": 0.188, "highest_NQR_line_MHz": 0.145}, "H16": {"Vzz_1e21_V_per_m2": 2.72, "asymmetry": 0.09, "isotope": "2H", "quadrupole_coupling_size_MHz": 0.188, "highest_NQR_line_MHz": 0.145}, "H17": {"Vzz_1e21_V_per_m2": 2.73, "asymmetry": 0.02, "isotope": "2H", "quadrupole_coupling_size_MHz": 0.188, "highest_NQR_line_MHz": 0.142}, "H18": {"Vzz_1e21_V_per_m2": 2.7, "asymmetry": 0.02, "isotope": "2H", "quadrupole_coupling_size_MHz": 0.187, "highest_NQR_line_MHz": 0.141}, "H19": {"Vzz_1e21_V_per_m2": 2.69, "asymmetry": 0.02, "isotope": "2H", "quadrupole_coupling_size_MHz": 0.186, "highest_NQR_line_MHz": 0.14}, "H20": {"Vzz_1e21_V_per_m2": 1.67, "asymmetry": 0.17, "isotope": "2H", "quadrupole_coupling_size_MHz": 0.115, "highest_NQR_line_MHz": 0.091}, "H21": {"Vzz_1e21_V_per_m2": 2.13, "asymmetry": 0.07, "isotope": "2H", "quadrupole_coupling_size_MHz": 0.147, "highest_NQR_line_MHz": 0.113}, "H22": {"Vzz_1e21_V_per_m2": 2.68, "asymmetry": 0.03, "isotope": "2H", "quadrupole_coupling_size_MHz": 0.185, "highest_NQR_line_MHz": 0.14}, "H23": {"Vzz_1e21_V_per_m2": 2.15, "asymmetry": 0.06, "isotope": "2H", "quadrupole_coupling_size_MHz": 0.148, "highest_NQR_line_MHz": 0.114}, "O1": {"Vzz_1e21_V_per_m2": 10.3, "asymmetry": 0.96, "isotope": "17O", "quadrupole_coupling_size_MHz": 6.35, "highest_NQR_line_MHz": 1.69}, "O2": {"Vzz_1e21_V_per_m2": -13.6, "asymmetry": 0.35, "isotope": "17O", "quadrupole_coupling_size_MHz": 8.41, "highest_NQR_line_MHz": 2.47}, "O3": {"Vzz_1e21_V_per_m2": 12.0, "asymmetry": 0.11, "isotope": "17O", "quadrupole_coupling_size_MHz": 7.41, "highest_NQR_line_MHz": 2.22}, "O4": {"Vzz_1e21_V_per_m2": -15.1, "asymmetry": 0.03, "isotope": "17O", "quadrupole_coupling_size_MHz": 9.38, "highest_NQR_line_MHz": 2.81}, "N": {"Vzz_1e21_V_per_m2": 3.43, "asymmetry": 0.88, "Vzz_axis": "at 89° to the line to its nearest atom, an H", "isotope": "14N", "quadrupole_coupling_size_MHz": 1.7, "highest_NQR_line_MHz": 1.65}}}, "structure": {"cell": {"a": 13.281, "b": 10.957, "c": 9.526, "beta": 113.91}, "sites": [["C", "4a", 0, 0.0067, 0], ["C", "4a", 0.0448, 0.4128, 0.3291], ["C", "4a", 0.0596, 0.2124, 0.9276], ["C", "4a", 0.0875, 0.106, 0.0394], ["C", "4a", 0.1219, 0.4085, 0.4977], ["C", "4a", 0.1557, 0.281, 0.5609], ["C", "4a", 0.2398, 0.2809, 0.7266], ["C", "4a", 0.2691, 0.1519, 0.7872], ["C", "4a", 0.3306, 0.3716, 0.3303], ["C", "4a", 0.3463, 0.1439, 0.9538], ["C", "4a", 0.3555, 0.2362, 0.3527], ["C", "4a", 0.3851, 0.4494, 0.475], ["H", "4a", 0.0311, 0.1842, 0.8077], ["H", "4a", 0.0264, 0.0608, 0.5923], ["H", "4a", 0.0826, 0.4562, 0.5633], ["H", "4a", 0.0818, 0.2321, 0.5523], ["H", "4a", 0.1053, 0.1426, 0.1541], ["H", "4a", 0.1326, 0.2694, 0.9537], ["H", "4a", 0.1643, 0.0655, 0.0442], ["H", "4a", 0.1939, 0.4638, 0.5106], ["H", "4a", 0.1876, 0.2312, 0.4881], ["H", "4a", 0.1953, 0.0993, 0.7727], ["H", "4a", 0.207, 0.3317, 0.7978], ["H", "4a", 0.2408, 0.3791, 0.286], ["H", "4a", 0.307, 0.1017, 0.7215], ["H", "4a", 0.3151, 0.3286, 0.7374], ["H", "4a", 0.3132, 0.1942, 0.4173], ["H", "4a", 0.3287, 0.1908, 0.2417], ["H", "4a", 0.3353, 0.4693, 0.9662], ["H", "4a", 0.3534, 0.4066, 0.2394], ["H", "4a", 0.3884, 0.3982, 0.5759], ["H", "4a", 0.4227, 0.0264, 0.1161], ["H", "4a", 0.486, 0.1207, 0.3943], ["H", "4a", 0.4948, 0.4574, 0.897], ["H", "4a", 0.4908, 0.191, 0.5558], ["O", "4a", 0.0032, 0.4825, 0.7783], ["O", "4a", 0.0271, 0.3191, 0.2484], ["O", "4a", 0.3665, 0.0295, 1.0025], ["O", "4a", 0.3854, 0.2324, 0.0357], ["N", "4a", 0.4746, 0.2042, 0.4397]], "relaxed_in": "r²SCAN+rVV10", "starting_structure": "a measured one from the Crystallography Open Database"}, "ground_state": {"method": "r²SCAN+rVV10", "program": "dft", "energy_above_hull_meV_per_atom": 84, "magnetic_order": "none"}, "notes_on_the_results": {"notes": ["By Löwdin's projections, N's p orbital along the axis of Vzz holds 1.20 electrons, and the two across it 1.39 each on average. These counts move charge from anions to cations, so they compare only between sites with like neighbours, and to about 0.03 electron. In our tests an imbalance of under 0.2 electron followed the gradient poorly.", "Where the asymmetry is near 1, Vzz's sign and axis say little.", "The remaining notes are on the crystal's structure and ground state.", "Its volume ends 5% smaller than in the measured structure from which it began. The calculation leaves out thermal and zero-point expansion."]}, "run_times": {"this_property": ["r²SCAN+rVV10 single point with electric field gradients (80 atoms, 60 k-points): 38 s on 16 vCPUs (Intel Xeon).", "r²SCAN+rVV10 single point (80 atoms, 60 k-points): 54 s on 16 vCPUs (Intel Xeon).", "Together these used 25 vCPU-minutes."]}}